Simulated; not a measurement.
{"formula": "Nb2O5", "space_group": "C2", "property": "refractive index and optical absorption", "method": {"name": "r²SCAN by independent particles, moved to HSE06's gap, without excitons, local fields, phonons or spin–orbit coupling", "program": "dft", "known_error": "In our tests on 54 crystals with direct gaps over 1.2 eV, it missed the refractive index measured below the gap by 3% on average, while Abbe numbers were about a quarter too high, and absorption near the edge was often only half the measured."}, "notes": ["The onsets share the error of HSE06's gap. In our tests on 25 oxides of early transition metals to which it gave 2 to 4 eV, HSE06 missed the measured gap, mostly an edge of absorption, by 0.4 eV on average, and was usually too wide.", "Coordinates of k are in the reciprocal axes of the conventional cell.", "The remaining notes are on the crystal's structure and ground state.", "The gap in r²SCAN is typically 20 to 30% too narrow, by our tests."], "caution": "The crystal's structure or ground state is in some doubt; see the notes after the results.", "values": {"refractive_index_at_long_wavelengths": 2.42, "electronic_permittivity": 5.87, "refractive_index_at_589_nm": 2.52, "refractive_index_at_589_nm_by_polarisation": {"along b": 2.34, "at 9° from a": 2.51, "nearly perpendicular to the ab plane": 2.7}, "birefringence_at_long_wavelengths": 0.322, "birefringence_at_589_nm": 0.357, "abbe_number": 20, "onset_of_direct_absorption_at_1_per_μm_eV": 3.89, "onset_above_band_gap_eV": 0.62, "onset_of_direct_absorption_at_10_per_μm_eV": 3.96, "direct_absorption_at_589_nm_per_μm": 0, "efficiency_of_an_ideal_solar_cell_0.5_μm_thick_by_direct_absorption_percent": 0.1}, "measured": ["Measured on Nb2O5 (B, C2/c): refractive index 2.64 (at 632.8 nm)."], "structure": {"cell": {"a": 6.09, "b": 5.152, "c": 5.763, "beta": 118.44}, "sites": [["Nb", "4c", 0.1907, 0, 0.7944], ["O", "2a", 0, 0.242, 0], ["O", "4c", 0.0766, 0.6739, 0.853], ["O", "4c", 0.1758, 0.0225, 0.4634]], "relaxed_in": "r²SCAN", "starting_structure": "a calculated one from the Materials Project"}, "ground_state": {"method": "r²SCAN", "program": "dft", "energy_above_hull_meV_per_atom": 354, "magnetic_order": "none"}, "notes_on_the_results": {"notes": ["Every transition is moved up by 0.99 eV, which makes the least direct gap 3.89 eV, as in HSE06. The band gap in HSE06 is 3.28 eV, and without phonons nothing is absorbed between the two.", "The transition across r²SCAN's least direct gap, at a point near k = (0, 0.55, 0), is weak: its Kane energy 2|p|²/m is 0.67 eV, as a mean over polarisations. The first transition at that point whose mean Kane energy is 1 eV or more lies 2.79 eV higher. But absorption is strong just above that gap, so the transition across the least direct gap doesn't describe the edge.", "The polarisations' onsets lie close together: their spread, from where one reaches 1 per μm to where all do, is 0.06 eV.", "Up to 11 eV, the mean ε₂, smoothed, has peaks of 8.5 at 7.3 eV and 7.8 at 8.4 eV.", "The remaining notes are on the crystal's structure and ground state.", "The crystal lies 354 meV per atom above another structure of this formula, a measured one (COD 1528678) in space group C2/c."]}, "run_times": {"this_property": ["HSE06 single point with band energies (7 atoms, 144 k-points, bands at 3 k-points): 52 s on 16 vCPUs (AMD EPYC).", "r²SCAN single point with independent-particle optics, 2 runs (7 atoms, 243 k-points): 14 s (1 k-point for the optics, 22 empty bands) and 1.7 min (30 empty bands) on 4 vCPUs (AMD EPYC).", "Together these used 22 vCPU-minutes."]}}